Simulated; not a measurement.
{"formula": "TiVSe3", "space_group": "R-3", "property": "refractive index and optical absorption", "method": {"name": "r²SCAN by independent particles, moved to HSE06's gap, without excitons, local fields, phonons or spin–orbit coupling", "program": "dft", "known_error": "We have no test on magnets, and in our tests on 54 other crystals with direct gaps over 1.2 eV, it missed the refractive index measured below the gap by 3% on average."}, "notes": ["HSE06 can open a false gap in a magnetic chalcogenide, pnictide or intermetallic compound of V, Cr, Fe, Co or Ni that is really a metal, or make a real gap far too wide: in one of our tests three times the measured one.", "The onsets share the error of HSE06's gap. In our tests on 44 magnetic insulators of 3d metals, HSE06 missed the measured gap, mostly an edge of absorption, by 0.7 eV on average, and was usually too wide.", "The remaining notes are on the crystal's structure and ground state.", "r²SCAN can choose the wrong magnetic order, or give one to a crystal that really has none."], "caution": "Some of these results are doubtful; see the notes after them.", "values": {"refractive_index_at_long_wavelengths": 4.29, "electronic_permittivity": 18.4, "refractive_index_at_589_nm": 3.06, "refractive_index_at_589_nm_by_polarisation": {"across c": 2.83, "along c": 3.47}, "birefringence_at_long_wavelengths": 0.134, "birefringence_at_589_nm": 0.64, "abbe_number": null, "onset_of_direct_absorption_at_1_per_μm_eV": 1.02, "onset_above_band_gap_eV": 0.13, "onset_of_direct_absorption_at_10_per_μm_eV": 1.07, "direct_absorption_at_589_nm_per_μm": 32, "efficiency_of_an_ideal_solar_cell_0.5_μm_thick_by_direct_absorption_percent": 26.0}, "structure": {"cell": {"a": 6.389, "c": 17.527}, "sites": [["Ti", "6c", 0, 0, 0.1685], ["V", "6c", 0, 0, 0.3366], ["Se", "18f", -0.0042, 0.3262, 0.2495]], "relaxed_in": "r²SCAN", "starting_structure": "a calculated one from the Alexandria database"}, "ground_state": {"method": "r²SCAN", "program": "dft", "energy_above_hull_meV_per_atom": 44, "magnetic_order": "antiferromagnetic"}, "notes_on_the_results": {"notes": ["Every transition is moved up by 0.70 eV, which makes the least direct gap 1.02 eV, as in HSE06. The band gap in HSE06 is 0.89 eV, and without phonons nothing is absorbed between the two.", "The transition across r²SCAN's least direct gap is weak: its Kane energy 2|p|²/m is 0.19 eV, as a mean over polarisations (0.27 across c and 0.03 along c). The first transition at that point whose mean Kane energy is 1 eV or more lies 2.48 eV higher. But absorption is strong just above that gap, so the transition across the least direct gap doesn't describe the edge.", "The polarisations' onsets lie close together: their spread, from where one reaches 1 per μm to where all do, is 0.03 eV.", "Up to 8 eV, the mean ε₂, smoothed by 0.1 eV, has peaks of 21 at 1.3 eV and 13 at 2.6 eV.", "Light of 589 nm lies above the direct gap, so the index there is the real part of a complex one, which we haven't tested and which can change fast with the wavelength. The mean index rises by 0.4001 from 656 to 486 nm, for an Abbe number of 5.2, which doesn't count, since the crystal absorbs at or near those wavelengths.", "Sunlight (AM1.5G) offers 52.1 mA/cm² above the band gap of 0.89 eV, of which a film 500 nm thick on a mirror, with no reflection at its front, absorbs 46.9 by direct transitions. With only the radiative loss of a perfect absorber with that gap, a film's efficiency would be 26.0%. That is as uncertain as the absorption near the edge.", "The shift exceeds the gap that it corrects, so the strength of the absorption near the edge is uncertain. Where that absorption is strong, the index is uncertain too, even at long wavelengths. In a magnet one shift for all transitions is crude, and those within an ion's own shell, which colour many such crystals, are missing.", "The remaining notes are on the crystal's structure and ground state.", "Calculated moments can open a gap as narrow as this crystal's in one that is really a metal, as r²SCAN's do in TaSe₂, though a real gap may also be wider."]}, "run_times": {"this_property": ["HSE06 single point with band energies (20 atoms, 25 k-points, bands at 4 k-points, spin-polarised): 76 s on 16 vCPUs (AMD EPYC).", "PBEsol+U single point (20 atoms, 16 k-points, spin-polarised): 11 s on 4 vCPUs (AMD EPYC).", "HSE06 single point (20 atoms, 25 k-points, spin-polarised): 40 s on 16 vCPUs (AMD EPYC).", "r²SCAN single point with independent-particle optics (20 atoms, 108 k-points, 265 bands, k·p interpolation between the k-points, spin-polarised): 91 s on 16 vCPUs (AMD EPYC).", "r²SCAN single point with independent-particle optics (20 atoms, 108 k-points, 1 k-point for the optics, 65 empty bands, spin-polarised): 33 s on 16 vCPUs (AMD EPYC).", "Together these used 65 vCPU-minutes."]}}